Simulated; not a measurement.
{"formula": "YNb2N4", "space_group": "Cmcm", "property": "electric field gradients and quadrupole couplings", "method": {"name": "r²SCAN", "program": "dft", "known_error": "In our tests on 74 crystals, 83 quadrupole couplings of various elements lay typically 10% from the measured ones, and within 25% four times in five, though small ones can be far off."}, "notes": ["The gradients are for atoms at rest. Vzz is the tensor's principal value of largest size. A coupling is the size of eQVzz/h, for the isotope's tabulated quadrupole moment Q (Stone, IAEA, INDC(NDS)-0833, 2021). A site's number counts its element's sites in the structure's order."], "caution": "Some of these results are doubtful; see the notes after them.", "values": {"sites": {"Y": {"Vzz_1e21_V_per_m2": 8.26, "asymmetry": 0.46}, "Nb": {"Vzz_1e21_V_per_m2": -5.6, "asymmetry": 0.05, "Vzz_axis": "towards a neighbouring N", "isotope": "93Nb", "quadrupole_coupling_size_MHz": 43.3, "highest_NQR_line_MHz": 7.21}, "N1": {"Vzz_1e21_V_per_m2": 1.22, "asymmetry": 0.06, "isotope": "14N", "quadrupole_coupling_size_MHz": 0.604, "highest_NQR_line_MHz": 0.463}, "N2": {"Vzz_1e21_V_per_m2": -2.45, "asymmetry": 0.42, "isotope": "14N", "quadrupole_coupling_size_MHz": 1.21, "highest_NQR_line_MHz": 1.04}, "N3": {"Vzz_1e21_V_per_m2": -1.31, "asymmetry": 0.4, "isotope": "14N", "quadrupole_coupling_size_MHz": 0.647, "highest_NQR_line_MHz": 0.55}}}, "structure": {"cell": {"a": 3.122, "b": 10.196, "c": 10.31}, "sites": [["Y", "4c", 0, 0.1154, 0.25], ["Nb", "8f", 0, 0.3707, 0.0678], ["N", "4a", 0, 0, 0], ["N", "4c", 0, 0.4436, 0.25], ["N", "8f", 0, 0.2686, 0.6129]], "relaxed_in": "r²SCAN", "starting_structure": "a calculated one from the Open Quantum Materials Database"}, "ground_state": {"method": "r²SCAN", "program": "dft", "energy_above_hull_meV_per_atom": 0, "magnetic_order": "none"}, "notes_on_the_results": {"notes": ["Among the atoms of Nb, Vzz lies along 2 different directions.", "By Löwdin's projections, Nb's d orbitals hold 3.50 electrons, and dxy + dx²−y² − (dxz + dyz)/2 − dz² is +0.12, with z along the axis of Vzz. These counts move charge from anions to cations, so they compare only between sites with like neighbours, and to about 0.03 electron. A positive imbalance makes Vzz more positive, but uneven p orbitals, which aren't counted, often outweigh it.", "At Y, N1, N2 and N3, a coarser mesh of k-points may change the gradient by up to a quarter, or by 0.04 × 10²¹ V/m² where it is small."]}, "run_times": {"this_property": ["r²SCAN single point with electric field gradients, 2 runs (14 atoms): 8 s (576 k-points) and 14 s (1,176 k-points) on 16 vCPUs (AMD EPYC).", "r²SCAN single point (14 atoms, 576 k-points): 12 s on 16 vCPUs (AMD EPYC).", "Together these used 9.1 vCPU-minutes."]}}